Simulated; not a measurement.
{"formula": "Mo3Al", "space_group": "Pm-3n", "property": "relaxed structure and ground state", "method": {"name": "PBE", "program": "dft", "in_general": "The crystal is relaxed with density functional theory in a plane-wave PAW code, using PBE, a GGA functional, with spin. DFT starts from a learned potential's guess (PET-MAD or PET-OMat) where that lies near the starting structure, and from the starting structure too where the guess goes far. A few collinear magnetic orders are tried wherever a moment survives, and the relaxation keeps the starting symmetry unless such an order lowers it. All this is at 0 K, for perfectly ordered crystals, without zero-point energy, spin–orbit coupling, a Hubbard U or long-range dispersion forces."}, "structure": {"cell": {"a": 4.966}, "sites": [["Mo", "6c", 0.25, 0, 0.5], ["Al", "2a", 0, 0, 0]], "relaxed_in": "PBE", "starting_structure": "a calculated one from the Materials Project", "before_relaxation": {"space_group": "Pm-3n", "cell": {"a": 4.951}, "sites": [["Mo", "6c", 0.25, 0, 0.5], ["Al", "2a", 0, 0, 0]]}}, "values": {"volume_Å3_per_atom": 15.31, "density_g_per_cm3": 8.54, "formation_energy_eV_per_atom": -0.237, "band_gap_eV": 0.0, "magnetic_order": "none"}, "notes_on_the_results": {"notes": ["Relaxed Mo₃Al: space group Pm-3n, 8 atoms in the primitive cell, 15.31 Å³ per atom, 8.54 g/cm³", "Neighbours: Mo has 10 Mo (2 at 2.48 and 8 at 3.04 Å) and 4 Al at 2.78 Å. Al has 12 Mo at 2.78 Å [icosahedron].", "Formation energy: −0.237 eV per atom, from bcc Mo (space group Im-3m) and fcc Al (space group Fm-3m).", "Magnetism: no moments. No lower state came from starting with parallel spins.", "Band gap (PBE): none, so it is a metal. The density of states at the Fermi level, averaged over about 0.1 eV, is 0.46 per eV per atom."]}, "run_times": {"this_calculation": ["PBE single point, 5 runs (8 atoms): from 8 s (5×5×5 k-mesh, spin-polarised) to 11 s (686 k-points) on 4 vCPUs (Intel Xeon), summing to 47 s.", "PBE relaxation (8 atoms, 500 k-points, 5 steps): 15 s on 4 vCPUs (Intel Xeon).", "PBE single point with band energies (8 atoms, 500 k-points, bands at 100 k-points): 15 s on 4 vCPUs (Intel Xeon).", "Together these used 5.1 vCPU-minutes."]}}